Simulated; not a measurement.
{"formula": "Ba3Ga3NbSi2O14", "space_group": "P321", "property": "Seebeck coefficient against doping and temperature", "of": {"carriers": "electrons"}, "method": {"name": "Boltzmann equation at a constant relaxation time, on HSE06's bands with spin–orbit coupling, as our own script fitted them to its levels and r²SCAN's", "program": "The DFT code and BoltzTraP2 26.3.1"}, "notes": ["BoltzTraP2 interpolated the bands from 42 k-points that symmetry leaves distinct, and misses further points near the edges by about 3 meV.", "Each mass is that of one parabolic band with as many electrons and the same conductivity or Seebeck coefficient.", "While one sign of carrier conducts, the coefficient depends on how the relaxation time changes with energy, and not on its length. The second set of values has scattering in proportion to the density of states, which in doped crystals missed measurements by more, nearly always falling short, and sometimes had the wrong sign.", "The highest power factor is sought among the dopings of 10¹⁷ to 10²¹ per cm³ that give the coefficient the carriers' own sign, and leave the Fermi level within 0.5 eV of the gap.", "Doping only moves the Fermi level in the static crystal's bands, which is crude at 10²¹ per cm³. Phonon drag and polarons are left out, and whether the crystal can be so doped or so heated isn't calculated.", "The remaining notes are on the crystal's structure and ground state.", "In a wide-gap oxide of Ti, V, Nb, Ta, Mo or W, the gap in r²SCAN is typically 0 to 15% below the measured edge of absorption, by our tests."], "caution": "Some of these results are doubtful; see the notes after them.", "values": {"net_doping_per_cm3": [1e+18, 1e+19, 1e+20, 1e+21], "seebeck_coefficient_microvolt_per_K": {"300 K": [-590, -394, -212, -63], "600 K": [-688, -490, -295, -114], "900 K": [-731, -533, -335, -143]}, "seebeck_coefficient_with_scattering_by_density_of_states_microvolt_per_K": {"300 K": [-505, -310, -139, -43], "600 K": [-625, -427, -237, -67], "900 K": [-678, -480, -284, -96]}, "seebeck_coefficient_by_axis_microvolt_per_K": {"a": {"300 K": [-525, -328, -136, 17], "600 K": [-601, -403, -206, -30], "900 K": [-652, -453, -256, -70]}, "c": {"300 K": [-603, -407, -224, -65], "600 K": [-697, -499, -303, -118], "900 K": [-736, -538, -340, -146]}}, "conductivity_over_relaxation_time_1e18_per_ohm_m_s": {"300 K": [0.021, 0.2, 1.9, 15], "600 K": [0.016, 0.16, 1.6, 13], "900 K": [0.013, 0.13, 1.2, 10]}, "conductivity_over_relaxation_time_by_axis_1e18_per_ohm_m_s": {"a": {"300 K": [0.0053, 0.051, 0.41, 0.76], "600 K": [0.0022, 0.022, 0.19, 0.71], "900 K": [0.0011, 0.011, 0.11, 0.55]}, "c": {"300 K": [0.051, 0.51, 5.0, 45], "600 K": [0.044, 0.44, 4.3, 37], "900 K": [0.036, 0.36, 3.5, 30]}}, "fermi_level_above_the_conduction_band_bottom_eV": {"300 K": [-0.11, -0.05, 0.02, 0.14], "600 K": [-0.29, -0.17, -0.04, 0.12], "900 K": [-0.49, -0.31, -0.13, 0.08]}, "conductivity_mass_in_electron_masses": {"300 K": [1.4, 1.4, 1.4, 1.8], "600 K": [1.7, 1.7, 1.8, 2.2], "900 K": [2.2, 2.2, 2.3, 2.7]}, "seebeck_mass_in_electron_masses": {"300 K": [2.1, 2.1, 2.3, 2.1], "600 K": [2.3, 2.3, 2.3, 2.1], "900 K": [2.1, 2.1, 2.1, 1.9]}, "highest_power_factor_over_relaxation_time_1e10_W_per_m_K2_s": {"300 K": 10, "600 K": 20, "900 K": 23}, "doping_at_that_power_factor_per_cm3": {"300 K": 3e+20, "600 K": 5e+20, "900 K": 6e+20}, "seebeck_coefficient_at_that_power_factor_microvolt_per_K": {"300 K": -139, "600 K": -172, "900 K": -187}, "gap_of_these_bands_eV": 5.2}, "structure": {"cell": {"a": 8.537, "c": 5.2}, "sites": [["Ba", "3e", 0.4305, 0, 0], ["Ga", "3f", 0.7438, 0, 0.5], ["Nb", "1a", 0, 0, 0], ["Si", "2d", "1/3", "2/3", 0.4805], ["O", "2d", "1/3", "2/3", 0.7872], ["O", "6g", 0.1096, 0.8925, 0.7737], ["O", "6g", 0.1758, 0.701, 0.3549]], "relaxed_in": "r²SCAN", "starting_structure": "a calculated one from the Materials Project"}, "ground_state": {"method": "r²SCAN", "program": "dft", "energy_above_hull_meV_per_atom": 0, "magnetic_order": "none"}, "notes_on_the_results": {"notes": ["The bands are r²SCAN's, corrected by a fit to HSE06's own levels at 36 k-points. Near the edges the fit misses a point that is left out of it by about 1 meV, on average.", "The bands have a gap of 5.20 eV, against a gap of 4.09 eV in r²SCAN with spin–orbit coupling.", "Within 0.3 eV of their bottom, the conduction bands have minima at Γ (one valley), at L (one valley, 0.20 eV higher) and at H (one valley, 0.29 eV higher). Valleys with a barrier of under 15 meV between them count as one.", "The values without an axis are for grains of all orientations side by side. It can conduct under 5% as well in the plane of a and b as it does at best, so the coefficient there is of little use."], "on_the_method": {"known_error": "In our only tests with gaps over 1 eV in r²SCAN, on three oxides and TiCoSb, whose gaps reach 2.2 eV, it fell short of all 14 measured coefficients, typically by a third."}}, "run_times": {"this_property": ["r²SCAN+SOC single point with band energies, 3 runs (23 atoms, 36 k-points): from 23 s (bands at 6 k-points) to 55 s (bands at 46 k-points) on 16 vCPUs (AMD EPYC), summing to 1.8 min.", "Gaussian-process model of a hybrid's correction to the bands, 3 runs: 1 s each on 4 vCPUs (AMD EPYC), summing to 3 s.", "HSE06+SOC single point with band energies, 4 runs (23 atoms, 16 k-points, light settings): from 3.1 min (bands at 6 k-points) to 4.7 min (bands at 9 k-points) on 32 vCPUs (AMD EPYC), summing to 16 min.", "BoltzTraP2, band interpolation and Boltzmann transport (23 atoms, 34 bands, 42 irreducible k-points): 6 s on 4 vCPUs (AMD EPYC).", "BoltzTraP2, band interpolation and search for valleys (23 atoms, 34 bands, 42 irreducible k-points): 2 s on 4 vCPUs (AMD EPYC).", "Together these used 8.9 vCPU-hours."]}}